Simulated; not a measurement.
{"formula": "TlAgTe2", "space_group": "P4/nmm", "property": "band gap", "method": {"name": "HSE06, without phonons or spin–orbit coupling, but for the values that name the coupling", "program": "dft", "known_error": "In our tests HSE06 closed several narrow gaps, of up to 0.3 eV, and an optical one of 0.75 eV. A zero can also be false where the real crystal has a lower symmetry."}, "notes": ["The calculation keeps the crystal's symmetry, so it could miss a gap that needs orbitals or charges to order, or atoms to pair."], "structure": {"origin_choice": 2, "cell": {"a": 4.369, "c": 12.308}, "sites": [["Tl", "2c", 0.25, 0.25, 0.263], ["Ag", "2a", 0.75, 0.25, 0], ["Te", "2b", 0.75, 0.25, 0.5], ["Te", "2c", 0.25, 0.25, 0.849]], "relaxed_in": "r²SCAN+rVV10", "starting_structure": "a calculated one from the Alexandria database"}, "values": {"band_gap_eV": 0.0, "band_gap_with_spin_orbit_eV": 0.0}, "measured": ["Measured on AgTlTe2 (phase not stated): band gap 0.6 eV."], "ground_state": {"method": "r²SCAN+rVV10", "program": "dft", "energy_above_hull_meV_per_atom": 0, "band_gap_eV": 0.0, "band_gap_with_spin_orbit_eV": 0.0, "magnetic_order": "none"}, "notes_on_the_results": {"notes": ["When HSE06 is made self-consistent with spin–orbit coupling, there is still no gap."]}, "run_times": {"this_property": ["HSE06 single point with band energies (8 atoms, 72 k-points, bands at 9 k-points): 49 s on 16 vCPUs (Intel Xeon).", "HSE06 single point (8 atoms, 72 k-points): 22 s on 16 vCPUs (Intel Xeon).", "r²SCAN+SOC single point with band energies (8 atoms, 128 k-points, with a search for the band edges over many further k-points): 16 s on 16 vCPUs (AMD EPYC).", "HSE06+SOC single point with band energies (8 atoms, 72 k-points, bands at 5 k-points): 3.0 min on 32 vCPUs (Intel Xeon).", "r²SCAN single point, 2 runs (8 atoms): 4 s (36 k-points) and 8 s (384 k-points) on 4 vCPUs (AMD EPYC).", "r²SCAN single point with band energies (8 atoms, 196 k-points, bands at 111 k-points): 10 s on 16 vCPUs (Intel Xeon).", "Together these used 2.1 vCPU-hours."]}}